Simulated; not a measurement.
{"formula": "MnPd9Ga2", "space_group": "P4/mmm", "property": "orbital make-up of the electronic states", "method": {"name": "r²SCAN, with Löwdin's projections of the states", "program": "our DFT code", "known_error": "In our tests on 61 crystals, our DFT code and VASP agreed within 0.05 eV on a centre and 1 point on a share nine times in ten, but another choice of orbitals often changes a share by 10 to 60% of itself, and typically moves a centre by 0.1 eV, or by 0.3 for an early metal's d and 0.7 for a metal's p."}, "notes": ["Our DFT code projects the states on free atoms' orbitals, made orthogonal by Löwdin's method, and our own script averages over energy, so counts and shares are approximate.", "A shell's centre is the mean energy of the middle 80% of its filled states, over all its element's atoms, and its marks are the means around their 10% and 90% points. Its count includes its share of the bonds, so a formally empty shell has one too.", "Energies are from the Fermi level, and states are counted down to −12 eV, or −17 for Ga 4s and Ga 4p. A shell may have gaps between its marks, so its centre is a mean and needn't be a level. Weight in a distant band can pull a mark far out, and the centre too.", "Densities of states are of both spins, and are converged to about 5%, except beside narrow peaks and in dips. Those at the Fermi level are averaged over about 0.1 eV, so beside a steep edge they take in its tail.", "The rest of the states lies in shells that aren't named, such as most elements' outer s, or in no orbital, as between the atoms. Most metals' empty p shells aren't projected on, so their neighbours' counts and shares take in part of that weight.", "The remaining notes are on the crystal's structure and ground state.", "r²SCAN can give a metal moments that are too large, or that the real one lacks, and can choose the wrong order."], "caution": "The crystal's structure or ground state is in some doubt; see the notes after the results.", "values": {"filled_shells": {"Mn 3d": {"electrons_per_atom": 5.4, "centre_eV": -2.92, "lower_mark_eV": -4.7, "upper_mark_eV": -1.1}, "Pd 4d": {"electrons_per_atom": 9.3, "centre_eV": -2.73, "lower_mark_eV": -4.7, "upper_mark_eV": -0.8}, "Ga 4s": {"electrons_per_atom": 1.2, "centre_eV": -6.48, "lower_mark_eV": -8.4, "upper_mark_eV": -0.6}, "Ga 4p": {"electrons_per_atom": 2.0, "centre_eV": -3.88, "lower_mark_eV": -5.8, "upper_mark_eV": -1.3}}, "states_at_the_fermi_level_per_eV_per_atom": 0.74, "mean_states_per_eV_per_atom_in_ranges_from_the_fermi_level": {"−1.5 to 0 eV": 1.29, "−0.3 to 0 eV": 0.96, "0 to 0.3 eV": 0.58, "0 to 1.5 eV": 0.28}, "shares_at_the_fermi_level_percent": {"Pd 4d": 80, "Ga 4s": 4, "Ga 4p": 3, "Mn 3d": 2, "the rest": 11}, "states_at_the_fermi_level_per_eV_per_atom_of_its_element": {"Mn 3d": 0.21, "Pd 4d": 0.79, "Ga 4s": 0.16, "Ga 4p": 0.14}}, "structure": {"cell": {"a": 3.924, "c": 11.457}, "sites": [["Mn", "1a", 0, 0, 0], ["Pd", "1c", 0.5, 0.5, 0], ["Pd", "2e", 0, 0.5, 0.5], ["Pd", "2h", 0.5, 0.5, 0.3335], ["Pd", "4i", 0, 0.5, 0.1686], ["Ga", "2g", 0, 0, 0.3354]], "relaxed_in": "r²SCAN", "starting_structure": "a calculated one from the Alexandria database"}, "ground_state": {"method": "r²SCAN", "program": "our DFT code", "energy_above_hull_meV_per_atom": 40, "magnetic_order": "antiferromagnetic", "kind_of_order_is_decided_in_this_method": false}, "notes_on_the_results": {"notes": ["Within 1.5 eV of the Fermi level the density of states, per eV and atom and averaged over about 0.1 eV, is highest (2.12) at the lower end of that range. Within 1.5 eV of the Fermi level it is lowest (0.16) at +0.85 eV.", "The remaining notes are on the crystal's structure and ground state.", "The magnetic order is undecided, since the lowest states are too close to rank with confidence."]}, "run_times": {"this_property": ["Our DFT code, r²SCAN single point with density of states (24 atoms, 243 k-points, 867-point k-mesh for the density of states, spin-polarised): 1.7 min on 16 vCPUs (AMD EPYC)."]}}